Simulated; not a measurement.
{"formula": "Rb4TlBr5", "space_group": "I4/m", "property": "effective masses", "method": {"name": "r²SCAN+rVV10 without spin–orbit coupling or phonons, as the bare bands' conductivity masses, averaged over each edge's carriers at 300 K", "program": "The DFT code and BoltzTraP2 26.3.1", "known_error": "Without spin–orbit coupling, masses in compounds of Tl, Pb, Bi, Po or At can be far off, and in our tests on two lead chalcogenides were about four times the measured ones or more."}, "notes": ["A carrier's mass is the harmonic mean over directions.", "The distance to the next band is the least at one k-point, among the states within 0.1 eV of the edge.", "Spin–orbit coupling on its heavy atoms can change the masses markedly.", "Values are capped at 50 mₑ. A heavier mass is only rough, and the interpolation's noise can make it far too light.", "Coordinates of k are in the reciprocal axes of the conventional cell.", "The remaining notes are on the crystal's structure and ground state.", "Without spin–orbit coupling, the gap in r²SCAN+rVV10 of a halide of Tl or Pb is typically about 10% too narrow.", "With spin–orbit coupling a gap in r²SCAN+rVV10 is usually too narrow, so it needn't be nearer the real one than the gap without."], "values": {"electron_mass_mₑ": 0.63, "electron_masses_by_direction_mₑ": {"in the ab plane": "over 50", "along c": 0.21}, "electron_density_of_states_mass_mₑ": 5.3, "effective_density_of_conduction_states_at_300_K_per_cm3": 3.1e+20, "conduction_bottom_at": "zone-boundary point k = (0.5, 0, 0.5)", "distance_to_the_next_conduction_band_eV": 0.43, "hole_mass_mₑ": 1.3, "hole_masses_by_direction_mₑ": {"in the ab plane": 31, "along c": 0.43}, "hole_density_of_states_mass_mₑ": 5.1, "effective_density_of_valence_states_at_300_K_per_cm3": 2.9e+20, "valence_top_at": "zone-boundary point k = (0.5, 0.5, 0.5)", "distance_to_the_next_valence_band_eV": 0.87}, "structure": {"cell": {"a": 10.742, "c": 6.793}, "sites": [["Rb", "8h", 0.201, 0.4008, 0], ["Tl", "2a", 0, 0, 0], ["Br", "2b", 0, 0, 0.5], ["Br", "8h", 0.0978, 0.7045, 0]], "relaxed_in": "r²SCAN+rVV10", "starting_structure": "a calculated one from the Alexandria database"}, "ground_state": {"method": "r²SCAN+rVV10", "program": "dft", "energy_above_hull_meV_per_atom": 10, "magnetic_order": "none"}, "notes_on_the_results": {"notes": ["Electrons, whose edge lies at the zone-boundary point k = (0.5, 0, 0.5): 130 mₑ in the ab plane and 0.21 along c, with a harmonic mean of 0.63. Their density-of-states mass, with all bands and valleys, is 5.29 mₑ. At the edge's own wavevector, the next band lies 0.58 eV higher. Among the states within 0.1 eV of the edge, that vertical distance falls to about 0.43 eV."]}, "run_times": {"this_property": ["r²SCAN+rVV10 single point with band energies (10 atoms, 32 k-points, bands at 28 k-points): 18 s on 4 vCPUs (Intel Xeon).", "r²SCAN+rVV10 single point with band energies, 5 runs (10 atoms, 32 k-points): from 6 s (bands at 255 k-points) to 30 s (bands at 264 k-points) on 16 vCPUs, summing to 95 s.", "BoltzTraP2, band interpolation and Boltzmann transport (10 atoms, 2 bands, 681 irreducible k-points): 14 s on 4 vCPUs (AMD EPYC).", "Together these used 27 vCPU-minutes."]}}